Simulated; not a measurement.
{"formula": "C24H24Cu2N6O12", "space_group": "P-1", "property": "refractive index and optical absorption", "method": {"name": "r²SCAN+rVV10 by independent particles, moved to HSE06's gap, without excitons, local fields, phonons or spin–orbit coupling", "program": "dft", "known_error": "We have no test on magnets, and in our tests on 54 other crystals with direct gaps over 1.2 eV, it missed the refractive index measured below the gap by 3% on average."}, "notes": ["The onsets share the error of HSE06's gap. In our tests on nine magnetic oxides of copper, HSE06's gap was always wider than the measured one, by 1.4 eV on average.", "Coordinates of k are in the reciprocal axes of the conventional cell.", "The remaining notes are on the crystal's structure and ground state.", "Without a U, the gap in r²SCAN+rVV10 of a compound with moments on an open d shell can be several times too narrow.", "r²SCAN+rVV10 can choose the wrong magnetic order, or give one to a crystal that really has none."], "caution": "Some of these results are doubtful; see the notes after them.", "structure": {"cell": {"a": 6.805, "b": 9.641, "c": 10.166, "alpha": 72.27, "beta": 76, "gamma": 76.29}, "sites": [["N", "2i", 0.0012, 0.2411, 0.2649], ["N", "2i", 0.439, 0.3448, 0.3317], ["N", "2i", 0.5, 0.3848, 0.7904], ["H", "2i", 0.0133, 0.9992, 0.8471], ["H", "2i", 0.1106, 0.2203, 0.6975], ["H", "2i", 0.1562, 0.4803, 0.6008], ["H", "2i", 0.2108, 0.0282, 0.9118], ["H", "2i", 0.1871, 0.6956, 0.4986], ["H", "2i", 0.2145, 0.3879, 0.0833], ["H", "2i", 0.1764, 0.5634, 0.0791], ["H", "2i", 0.2261, 0.9494, 0.3575], ["H", "2i", 0.2724, 0.0404, 0.5506], ["H", "2i", 0.3639, 0.2385, 0.963], ["H", "2i", 0.4574, 0.9846, 0.1234], ["H", "2i", 0.4934, 0.1323, 0.3155], ["Cu", "2i", 0.3967, 0.5697, 0.8527], ["C", "2i", 0.078, 0.9728, 0.9424], ["C", "2i", 0.1534, 0.8073, 0.9784], ["C", "2i", 0.2016, 0.2543, 0.5937], ["C", "2i", 0.2263, 0.4009, 0.5397], ["C", "2i", 0.2804, 0.7136, 0.3945], ["C", "2i", 0.2943, 0.1545, 0.5134], ["C", "2i", 0.3071, 0.8555, 0.3171], ["C", "2i", 0.3449, 0.4434, 0.4068], ["C", "2i", 0.3754, 0.5958, 0.3368], ["C", "2i", 0.4144, 0.2039, 0.3831], ["C", "2i", 0.4342, 0.8747, 0.1861], ["C", "2i", 0.4684, 0.2485, 0.8631], ["O", "2i", 0.0587, 0.8632, 0.6393], ["O", "2i", 0.0715, 0.7241, 0.0878], ["O", "2i", 0.0883, 0.6272, 0.7414], ["O", "2i", 0.1553, 0.2169, 0.1709], ["O", "2i", 0.276, 0.4789, 0.0463], ["O", "2i", 0.3024, 0.7646, 0.8865]], "relaxed_in": "r²SCAN+rVV10", "starting_structure": "a measured one from the Crystallography Open Database"}, "values": {"refractive_index_at_long_wavelengths": 1.77, "electronic_permittivity": 3.12, "refractive_index_at_589_nm": 1.8, "refractive_index_at_589_nm_by_polarisation": {"at 28° from a": 1.51, "at 43° from c": 1.88, "at 28° from b": 1.98}, "birefringence_at_long_wavelengths": 0.425, "birefringence_at_589_nm": 0.468, "abbe_number": 28, "onset_of_direct_absorption_at_1_per_μm_eV": 3.93, "onset_above_band_gap_eV": 0.04, "onset_of_direct_absorption_at_10_per_μm_eV": 5.17, "direct_absorption_at_589_nm_per_μm": 0, "efficiency_of_an_ideal_solar_cell_0.5_μm_thick_by_direct_absorption_percent": 0.0}, "ground_state": {"method": "r²SCAN+rVV10", "program": "dft", "energy_above_hull_meV_per_atom": 309, "magnetic_order": "antiferromagnetic"}, "notes_on_the_results": {"notes": ["Every transition is moved up by 1.97 eV, which makes the least direct gap 3.93 eV, as in HSE06. The band gap in HSE06 is 3.88 eV, and without phonons nothing is absorbed between the two.", "The transition across r²SCAN+rVV10's least direct gap, at the zone-boundary point k = (0.5, 0, 0), is weak: its Kane energy 2|p|²/m is 0.03 eV, as a mean over polarisations. The first transition at that point whose mean Kane energy is 1 eV or more lies 1.82 eV higher.", "Some polarisation reaches 1 per μm at 3.93 eV, but from 4.39 to 4.58 eV none does, and only at 4.84 eV do they all. The first polarisation lies at 37° from b and the last at 31° from a, 86° apart. In between, the strongest absorption falls back to 0.00 per μm, at 4.09 eV.", "Up to 11 eV, the mean ε₂, smoothed by 0.1 eV, has 5 peaks, of which the lowest in energy and the most prominent are 3.7 at 5.3 eV, 3.5 at 5.7 eV, 2.7 at 6.7 eV and 3.6 at 7.7 eV.", "The shift exceeds the gap that it corrects, so the strength of the absorption near the edge is uncertain. Where that absorption is strong, the index is uncertain too, even at long wavelengths. In a magnet one shift for all transitions is crude, and those within an ion's own shell, which colour many such crystals, are missing. Local fields, which are strong in a molecule or a molecular ion, would lower the index most along its bonds, and can halve the birefringence, though they hardly changed a carbonate's.", "A weaker band lies below the main absorption, and the onset at 1 per μm may be either's.", "The remaining notes are on the crystal's structure and ground state.", "Its volume ends 7% smaller than in the measured structure from which it began. The calculation leaves out thermal and zero-point expansion."]}, "run_times": {"this_property": ["HSE06 single point with band energies (68 atoms, 12 k-points, bands at 6 k-points, spin-polarised): 88 s on 32 vCPUs (Intel Xeon).", "r²SCAN+rVV10 single point with independent-particle optics (68 atoms, 72 k-points, 36-point k-mesh for the optics, 284 bands, k·p interpolation between the k-points, spin-polarised): 7.2 min on 16 vCPUs (Intel Xeon).", "r²SCAN+rVV10 single point with independent-particle optics (68 atoms, 72 k-points, 1 k-point for the optics, 86 empty bands, spin-polarised): 2.9 min on 16 vCPUs (AMD EPYC).", "Together these used 3.5 vCPU-hours."]}}